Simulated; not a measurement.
{"formula": "Zr3Ti2Au3", "space_group": "P6_3/mcm", "property": "relaxed structure and formation energy", "method": {"name": "r²SCAN", "program": "our DFT code", "known_error": "On alloys and other crystals with few anions or none in our tests, it missed measured formation enthalpies by 0.05 eV per atom and volumes by 1.5% on average. Its competing phases and elements may have used any of our builds. Put on one zero, their energies agreed within 0.13 meV per atom in nine of ten, but about one magnetic run in fifty ended in another state."}, "notes": ["A learned potential took the relaxation's first steps, and DFT finished it. No distortion of lower symmetry was looked for, except any that an order of spins or orbitals brings, so the crystal may be unstable against one.", "The values with spin–orbit coupling rest on a further run, with no atom moved and the spins started along c. All the others leave it out. In our tests on six compounds, our DFT code and VASP differed by 0.01 eV per atom on average in the coupling's effect on the formation energy.", "The hull is built from a list of measured and predicted phases of these elements, in the same method. Most of those were relaxed by a learned potential and then loosely by DFT, which in a few left the potential's cell as it was.", "In our tests the cohesive energies of 22 transition metals missed by 0.4 eV per atom on average, and a compound carries its elements' errors in proportion.", "The states at the Fermi level are averaged over about 0.1 eV.", "The formation energy is relative to ω-Zr (lower in r²SCAN than its usual form), ω-Ti (lower in r²SCAN than its usual form) and fcc Au.", "Our list of phases has no other structure of this formula, so none was compared."], "caution": "Some of these results are doubtful; see the notes after them.", "values": {"formation_energy_eV_per_atom": -0.48, "energy_above_hull_meV_per_atom": 12, "cohesive_energy_eV_per_atom": 5.07, "band_gap_eV": 0.0, "states_at_fermi_level_per_eV_per_atom": 0.69, "unenhanced_sommerfeld_coefficient_mJ_per_K2_per_mol_of_atoms": 1.62, "density_g_per_cm3": 10.35, "volume_Å3_per_atom": 19.26, "magnetic_order": "ferromagnetic", "kind_of_order_is_decided_in_this_method": true, "net_moment_μB_per_formula_unit": 1.78, "formation_energy_with_spin_orbit_eV_per_atom": -0.53, "band_gap_with_spin_orbit_eV": 0.0, "states_at_fermi_level_with_spin_orbit_per_eV_per_atom": 0.74, "dimensions_of_bonding": 3, "is_polar": false, "nearest_neighbours_Å": {"Ti–Ti": 2.56, "Ti–Au": 2.84, "Zr–Au": 2.87}, "neighbours": {"Zr": "5 Au (2 at 2.87, 1 at 2.91 and 2 at 2.94 Å), 6 Zr (4 at 3.29 and 2 at 3.58 Å) and 4 Ti at 3.44 Å", "Ti": "2 Ti at 2.56 Å (180° apart), 6 Au at 2.84 Å and 6 Zr at 3.44 Å", "Au": "4 Ti at 2.84 Å, 5 Zr (2 at 2.87, 1 at 2.91 and 2 at 2.94 Å) and 2 Au at 3.03 Å"}, "lowest_mixture_of_other_formulas": [{"formula": "ZrAu", "space_group": "P4/nmm", "share_of_atoms": 0.417, "formation_energy_eV_per_atom": -0.599, "structure_is_by_analogy": true}, {"formula": "Ti3Au", "space_group": "Pm-3n", "share_of_atoms": 0.333, "formation_energy_eV_per_atom": -0.387, "structure_is_from": "the Materials Project"}, {"formula": "Zr2Au", "space_group": "I4/mmm", "share_of_atoms": 0.25, "formation_energy_eV_per_atom": -0.452, "structure_is_from": "the Materials Project"}], "energy_above_that_mixture_meV_per_atom": 12}, "structure": {"cell": {"a": 8.332, "c": 5.126}, "sites": [["Zr", "6g", 0.2479, 0, 0.25], ["Ti", "4d", "1/3", "2/3", 0], ["Au", "6g", 0.5967, 0, 0.25]], "relaxed_in": "r²SCAN", "before_relaxation": {"source": "a guess, made by putting other elements into another crystal's structure, and relaxing or resizing it with learned potentials", "space_group": "P6_3/mcm", "cell": {"a": 8.281, "c": 5.156}, "sites": [["Zr", "6g", 0.244, 0, 0.25], ["Ti", "4d", "1/3", "2/3", 0], ["Au", "6g", 0.5962, 0, 0.25]]}}, "notes_on_the_results": {"notes": ["The relaxed crystal is itself among the listed phases, one built by analogy with a form of Zr₃Ti₂Ga₃.", "DFT often gives a metal weak moments that the real one lacks, so this one's may not be real."]}, "run_times": {"relaxation_and_ground_state": ["The learned potential PET-MAD, first guess at the structure, which DFT may not use (16 atoms): 12 s on 4 vCPUs (AMD EPYC).", "Our DFT code, r²SCAN single point, 6 runs (16 atoms): from 20 s (175 k-points, light settings) to 65 s (175 k-points, spin-polarised, light settings) on 4 vCPUs (Intel Xeon), summing to 4.2 min.", "Our DFT code, r²SCAN single point, 2 runs (16 atoms, spin-polarised): 26 s (360 k-points) and 33 s (175 k-points, light settings) on 16 vCPUs (Intel Xeon).", "Our DFT code, r²SCAN relaxation, 2 runs (16 atoms, 5 steps): 23 s (200 k-points) and 37 s (175 k-points, spin-polarised) on 16 vCPUs (Intel Xeon).", "Our DFT code, r²SCAN single point, 4 runs (16 atoms, 175 k-points, spin-polarised, light settings): 98 s to 5.6 min each on 16 vCPUs (Intel Xeon), summing to 13 min.", "Our DFT code, r²SCAN single point with band energies (16 atoms, 360 k-points, bands at 88 k-points, spin-polarised): 37 s on 16 vCPUs (Intel Xeon).", "Our DFT code, r²SCAN single point with density of states (16 atoms, 96 k-points, 768-point k-mesh for the density of states, spin-polarised): 20 s on 16 vCPUs (Intel Xeon).", "Our DFT code, r²SCAN+SOC single point with density of states (16 atoms, 96 k-points, 768-point k-mesh for the density of states): 98 s on 16 vCPUs (Intel Xeon).", "Together these used 4.9 vCPU-hours."]}}